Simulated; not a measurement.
{"formula": "AgCuIn2Te2Se2", "space_group": "C2", "property": "refractive index and optical absorption", "method": {"name": "r²SCAN+rVV10 by independent particles, moved to HSE06's gap, without excitons, local fields, phonons or spin–orbit coupling", "program": "dft", "known_error": "In our tests on 54 crystals with direct gaps over 1.2 eV, it missed the refractive index measured below the gap by 3% on average, while Abbe numbers were about a quarter too high, and absorption near the edge was often only half the measured."}, "notes": ["The onsets share the error of HSE06's gap. In our tests on 80 compounds of Cu or Ag, HSE06 missed the measured gap by 0.35 eV on average, and was usually too narrow.", "The remaining notes are on the crystal's structure and ground state.", "The ground state's two gaps alone don't show whether spin–orbit coupling has inverted the bands.", "r²SCAN+rVV10 puts Cu's and Ag's filled d levels too high, so such a compound's gap is typically 0.6 to 1.1 eV too narrow, and can close.", "With spin–orbit coupling a gap in r²SCAN+rVV10 is usually too narrow, unless the bands are inverted, so it needn't be nearer the real one than the gap without."], "caution": "Some of these results are doubtful; see the notes after them.", "structure": {"cell": {"a": 8.601, "b": 12.203, "c": 6.131, "beta": 134.63}, "sites": [["Ag", "2a", 0, 0, 0], ["Cu", "2b", 0, 0.2774, 0.5], ["In", "2a", 0, 0.5085, 0], ["In", "2b", 0, 0.7693, 0.5], ["Te", "4c", 0.2244, 0.1469, 0.961], ["Se", "4c", 0.2337, 0.384, 0.4908]], "relaxed_in": "r²SCAN+rVV10", "starting_structure": "a calculated one from the Materials Project"}, "values": {"refractive_index_at_long_wavelengths": 3.08, "electronic_permittivity": 9.5, "refractive_index_at_589_nm": 3.48, "refractive_index_at_589_nm_by_polarisation": {"along b": 3.44, "along a": 3.45, "perpendicular to the ab plane": 3.56}, "birefringence_at_long_wavelengths": 0.068, "birefringence_at_589_nm": 0.121, "abbe_number": null, "onset_of_direct_absorption_at_1_per_μm_eV": 0.83, "onset_above_band_gap_eV": 0.04, "onset_of_direct_absorption_at_10_per_μm_eV": 2.0, "direct_absorption_at_589_nm_per_μm": 12, "efficiency_of_an_ideal_solar_cell_0.5_μm_thick_by_direct_absorption_percent": 24.5}, "ground_state": {"method": "r²SCAN+rVV10", "program": "dft", "energy_above_hull_meV_per_atom": 26, "magnetic_order": "none"}, "notes_on_the_results": {"notes": ["Every transition is moved up by 0.56 eV, which makes the least direct gap 0.78 eV, as in HSE06. That is also its band gap.", "The transition across r²SCAN+rVV10's least direct gap, at Γ, is allowed: its Kane energy 2|p|²/m is 4.43 eV, as a mean over polarisations. That is summed over the 2 transitions within about 0.03 eV of the lowest. Another strong transition lies only 0.06 eV higher, and isn't counted.", "The polarisations' onsets lie close together: their spread, from where one reaches 1 per μm to where all do, is 0.07 eV.", "Up to 8 eV, the mean ε₂, smoothed, has peaks of 7.5 at 2.4 eV and 9.8 at 5.9 eV.", "Light of 589 nm lies above the direct gap, so the index there is the real part of a complex one, which we haven't tested and which can change fast with the wavelength. The mean index doesn't rise from 656 nm to 486, where it is 3.32 and 3.05, so it has no Abbe number.", "Sunlight (AM1.5G) offers 55.5 mA/cm² above the band gap of 0.78 eV, of which a film 500 nm thick on a mirror, with no reflection at its front, absorbs 53.2. With only the radiative loss of a perfect absorber with that gap, a film's efficiency would be 24.5%. That is as uncertain as the absorption near the edge.", "The shift exceeds the gap that it corrects, so the strength of the absorption near the edge is uncertain.", "Spin–orbit coupling, which is left out, narrows the least direct gap by 0.17 eV, and may move the onsets by as much."]}, "run_times": {"this_property": ["HSE06 single point with band energies, 2 runs (8 atoms, 75 k-points): 31 s (bands at 2 k-points) and 47 s (bands at 5 k-points) on 16 vCPUs (AMD EPYC).", "HSE06 single point (8 atoms, 75 k-points): 67 s on 16 vCPUs (AMD EPYC).", "r²SCAN+rVV10 single point with independent-particle optics, 2 runs (8 atoms, 128 k-points): 56 s (1 k-point for the optics, 11 empty bands) and 19 min (41 empty bands) on 4 vCPUs (AMD EPYC).", "Together these used 2.0 vCPU-hours."]}}